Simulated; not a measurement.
{"formula": "Rh4Sn5", "space_group": "Fmmm", "property": "optical response and colour of a metal", "method": {"name": "r²SCAN", "program": "dft", "known_error": "In our tests on 21 metals, its reflectance near 633 nm missed the measured one by 4 percentage points in the median, but by 19 to 28 in copper, TiN and AuAl₂, and in an earlier test by 38 in VN."}, "notes": ["The spectrum is that of independent particles, without local fields or spin–orbit coupling. The free electrons' damping isn't calculated, but taken as 0.1 eV. The transitions between bands are smeared by 0.1 eV, and their lifetimes, which would smooth peaks and dips, are left out.", "A reflectance is a flat surface's at normal incidence, and the colour is that of its mirror reflection in daylight. They and ε are means over polarisations. The film is free-standing and has that mean ε, and the sunlight is AM1.5G. The sphere is far smaller than the wavelength, and a value for a range is a mean over photon energy.", "The lowest plasmon is taken as the first energy at which ε₁ rises through zero with an ε₂ under 2, or under 5 if that zero is sharp. The strongest peak of energy loss can lie far higher. Over 8 eV ε₁ often grazes zero, so the plasmon can be many eV wide, and another zero could have counted. Its energy hasn't been tested against measurement."], "caution": "The crystal's structure or ground state is in some doubt; see the notes after the results.", "structure": {"cell": {"a": 5.661, "b": 9.632, "c": 25.737}, "sites": [["Rh", "8f", 0.25, 0.25, 0.25], ["Rh", "8i", 0, 0, 0.0855], ["Rh", "16j", 0.25, 0.25, 0.0815], ["Sn", "8h", 0, 0.162, 0], ["Sn", "8i", 0, 0, 0.284], ["Sn", "8i", 0, 0, 0.4068], ["Sn", "16m", 0, 0.17, 0.1656]], "relaxed_in": "r²SCAN", "starting_structure": "a calculated one from the Open Quantum Materials Database"}, "values": {"unscreened_plasma_energy_of_free_electrons_eV": 3.28, "least_unscreened_plasma_energy_over_polarisations_eV": 2.62, "polarisation_of_plasmon_and_onset": "along c", "lowest_plasmon_eV": 15.43, "interband_onset_eV": null, "reflectance_percent": {"450 nm": 50, "550 nm": 56, "633 nm": 59, "650 nm": 59}, "permittivity_at_633_nm": {"ε1": -1.6, "ε2": 22}, "interband_ε2": {"0.5 eV": 55, "0.75 eV": 39, "1 eV": 31, "1.25 eV": 26, "1.5 eV": 29, "2 eV": 21, "3 eV": 13, "5 eV": 10}, "plasmonic_quality_−ε1/ε2_at_633_nm": 0.07, "colour_CIELAB": {"L*": 80, "a*": 0, "b*": 6, "C*": 6}, "sunlight_absorbed_by_an_opaque_piece_percent": 42, "daylight_through_a_10_nm_film_percent": 24, "width_of_hyperbolic_range_eV": 0.0, "absorption_of_a_small_sphere_in_water_um2_per_um3": {"400 to 700 nm": 15, "700 to 1350 nm": 3.4}, "mean_interband_ε2_from_800_to_2500_nm": 33}, "ground_state": {"method": "r²SCAN", "program": "dft", "energy_above_hull_meV_per_atom": 44, "magnetic_order": "none"}, "notes_on_the_results": {"notes": ["The free electrons' plasma energy is 3.28 eV (2.6 along a, 2.7 along b and 4.2 along c). The plasmon is given for light polarised along c, where the crystal conducts best. With the transitions between bands, the lowest plasmon lies at 15.43 eV, where that polarisation's ε₁ rises through zero and ε₂, with the free electrons' part, is 0.99.", "For light polarised along c, the ε₂ of the transitions between bands is already over 1 at 0.3 eV, the lowest energy that is looked at, so no onset is given. A clear window, in which it stays under 1 just above the plasmon, is looked for only where the plasmon lies under 5 eV.", "At 633 nm, by axis, ε is 6.4 + 23i along a, 3.3 + 22i along b and −14 + 21i along c. Depending on the polarisation, it reflects 52% along a, 53% along b and 70% along c, a contrast of 18 points.", "The absorption of a small sphere of it in water has no strong, clear peak between 0.5 and 5 eV, but rises to 52 μm² per μm³ by 5 eV. The sphere's plasmon needs ε₁ near −3.5 and a small ε₂.", "From 0.57 eV to 4.25 eV, ε₁ is negative for one polarisation and positive for another. But to count as hyperbolic it has to be larger in size than ε₂ in both, and no such range is 0.05 eV wide. Within that stretch it comes nearest at 1.32 eV, where ε is 23 + 17i along a, 19 + 25i along b and −30 + 35i along c.", "The remaining notes are on the crystal's structure and ground state.", "Learned potentials relaxed some other structures of this formula and put them higher, and DFT didn't calculate them, so one may still be lower."]}, "run_times": {"this_property": ["r²SCAN single point with independent-particle optics (18 atoms, 189 k-points, 281 bands, k·p interpolation between the k-points): 87 s on 16 vCPUs (Intel Xeon)."]}}